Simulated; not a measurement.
{"formula": "InAl3N4", "space_group": "Cm", "property": "point defect", "of": {"defect": "Sn on In's site"}, "method": {"name": "HSE06 supercell at one k-point, with the atoms held where r²SCAN left them after a search in PBEsol, and corrected for its size", "program": "VASP 6.6.1, with our DFT code for the band gap and the permittivities, and pydefect 0.10.1 for the correction", "known_error": "Twenty donors' levels were 0.13 eV from measured ones on average, but the eight deeper than 0.1 eV were 0.3 off and the worst 1.2."}, "notes": ["Charges from +1 to −1 were calculated, in a supercell of 72 atoms whose images lie 9.6 Å apart. There, at one mean-value k-point, away from Γ, VASP relaxed eight defect structures with PBEsol, and then, with r²SCAN, the best at each charge that the defect held. A relaxation stops, often at its first step in the second functional, once it is predicted to gain under 4 meV more in the first or 8 meV in the second, and that gain is counted. One that runs out of steps may have up to 50 meV left. The size correction (after Kumagai and Oba) uses a static permittivity of 8.7 to 9.7 by axis.", "Only the nearest neighbours are listed, so longer bonds may be left out.", "The remaining notes are on the crystal's structure and ground state.", "The gap in r²SCAN is typically 20 to 30% too narrow, by our tests."], "caution": "Some of these results are doubtful; see the notes after them.", "structure": {"cell": {"a": 11.774, "b": 3.202, "c": 5.575, "beta": 117.84}, "sites": [["In", "2a", 0, 0, 0], ["Al", "2a", 0.2443, 0, 0.5813], ["Al", "2a", 0.4968, 0, 0.5036], ["Al", "2a", 0.7546, 0, 0.0932], ["N", "2a", 0.2037, 0, 0.2049], ["N", "2a", 0.4232, 0, 0.734], ["N", "2a", 0.6861, 0, 0.6944], ["N", "2a", 0.9375, 0, 0.2983]], "relaxed_in": "r²SCAN", "starting_structure": "an ordered model of a disordered alloy, made by putting other elements into a structure from the Materials Project or the Crystallography Open Database and relaxing it with the learned potential PET-OMat"}, "values": {"host_band_gap_eV": 3.5, "stable_charges": [1, 0], "further_charges_may_be_stable": true, "transition_levels": [{"charges": "+1/0", "above_valence_band_eV": null, "below_conduction_band_eV": null}]}, "ground_state": {"method": "r²SCAN", "program": "our DFT code", "energy_above_hull_meV_per_atom": 85, "magnetic_order": "none"}, "repeats": [{"of": "the study of a defect in HSE06", "report": ["Where the record gives no value, any figure that this repeat has for it isn't a value either.", "Our DFT code repeated one HSE06 run for each charge that counts, on the structure that was picked from VASP's runs, with its own PAW files. Counting from the valence-band top, it has (+1/0) not settled (not settled). VASP's values are in brackets. The gap, the step from the supercell's k-point to the true valence-band top and the permittivity weren't repeated. Our DFT code's orbitals weren't examined, so VASP's runs decide which states count.", "The repeat doesn't remove any doubt that the notes give."], "run_times": {"this_calculation": ["Our DFT code, HSE06 single point, 2 runs (72 atoms, 1 k-point): 36 s (charged cell) and 36 s on 16 vCPUs (AMD EPYC).", "pydefect, finite-size charge corrections: 2 s on 4 vCPUs (Intel Xeon).", "Our DFT code, r²SCAN single point with band energies (8 atoms, 225 k-points, bands at 26 k-points): 8 s on 4 vCPUs (AMD EPYC).", "Together these used 20 vCPU-minutes."]}}], "notes_on_the_results": {"notes": ["VASP then ran HSE06 on two of the defect's structures and on the perfect cell, with the atoms held. Those are the states that were stable in r²SCAN or might become so, and the hybrid hasn't tested any other charge. The valence-band top is the perfect cell's highest level, moved by r²SCAN's step from its k-point to the true top, and the gap of 3.5 eV is HSE06's by our DFT code.", "As the Fermi level rises through the gap, the defect's charge goes from +1 to 0. (+1/0) isn't settled: at a charge of 0, the search for a trapped electron found only one that has at most a quarter of its orbital on any one atom, and whose depth this method can't give. It isn't known whether the defect can turn negative.", "Counting from the valence-band top, the study from r²SCAN's energies, in the same gap, has (+1/0) not settled.", "At a charge of +1, it has 4 N at 2.03 to 2.07 Å, where In had 4 N at 2.08 to 2.12 Å.", "In HSE06 some of the charge is in a band at a charge of 0, so that state is left out.", "These further numbers aren't settled. A state at a charge of 0 isn't counted, since some of the charge is in a band. If it is counted, then by HSE06's own states, at +1 and 0, (+1/0) lies 0.35 eV inside the conduction band. The energy of an electron in a wide orbital depends on the cell. At its one k-point, the perfect crystal's lowest empty level lies 0.86 eV above the conduction-band bottom, and the electron gains up to 0.16 eV by exchange with itself.", "HSE06 often makes so wide a gap too narrow, by a few tenths of an eV or, in the widest, by over 2 eV, so levels may lie further from one edge or both than is given, and one just inside the true gap may be missed."]}, "run_times": {"this_property": ["Our DFT code, r²SCAN single point (8 atoms, 96 k-points): 5 s on 4 vCPUs (AMD EPYC).", "Our DFT code, HSE06 single point with band energies (8 atoms, 108 k-points, bands at 1 k-point): 18 s on 16 vCPUs (AMD EPYC).", "Our DFT code, r²SCAN single point with band energies (8 atoms, 225 k-points, bands at 4 k-points): 6 s on 4 vCPUs (AMD EPYC).", "Our DFT code, r²SCAN DFPT Γ-point phonons, permittivity and Born charges with their ground state (8 atoms, 160 k-points, further k-points of its own for the field's response): 17 s on 16 vCPUs (AMD EPYC).", "pydefect, finite-size charge corrections, 12 runs: 2 to 3 s each on 4 vCPUs, summing to 26 s.", "Its runs, timed or not, include those on the perfect crystal, and the semilocal search for the defect's structures."]}}